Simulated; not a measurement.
{"formula": "V2PtC", "space_group": "P6_3/mmc", "property": "electric field gradients and quadrupole couplings", "method": {"name": "r²SCAN", "program": "dft", "known_error": "These runs use's own PAW data, which differ from the ground state's."}, "notes": ["The gradients are for atoms at rest. Vzz is the tensor's principal value of largest size. A coupling is the size of eQVzz/h, for the isotope's tabulated quadrupole moment Q (Stone, IAEA, INDC(NDS)-0833, 2021).", "Spin–orbit coupling is left out, which can move the gradients at and beside Pt. In our tests it moved some heavy elements' by next to nothing, and Bi's in Bi₂Se₃ by over half.", "We haven't compared a gradient at Pt with measurement, so the known error doesn't cover it."], "caution": "Some of these results are doubtful; see the notes after them.", "structure": {"cell": {"a": 2.881, "c": 13.033}, "sites": [["V", "4f", "1/3", "2/3", 0.5849], ["Pt", "2c", "1/3", "2/3", 0.25], ["C", "2a", 0, 0, 0]], "relaxed_in": "r²SCAN", "starting_structure": "a calculated one, made by putting other elements into a structure from the Materials Project or the Crystallography Open Database and relaxing it with the learned potential PET-OMat"}, "values": {"sites": {"V": {"Vzz_1e21_V_per_m2": 0.53, "asymmetry": 0.0, "isotope": "51V", "quadrupole_coupling_size_MHz": 0.667, "highest_NQR_line_MHz": 0.143}, "Pt": {"Vzz_1e21_V_per_m2": -3.45, "asymmetry": 0.0, "Vzz_axis": "along c"}, "C": {"Vzz_1e21_V_per_m2": 0.06, "asymmetry": 0.0}}}, "ground_state": {"method": "r²SCAN", "program": "dft", "energy_above_hull_meV_per_atom": 21, "magnetic_order": "none"}, "notes_on_the_results": {"notes": ["By Löwdin's projections in the DFT code, Pt's d orbitals hold 8.90 electrons, and dxy + dx²−y² − (dxz + dyz)/2 − dz² is +0.15, with z along the axis of Vzz. These counts move charge from anions to cations, so they compare only between sites with like neighbours, and to about 0.03 electron. A positive imbalance makes Vzz more positive, but uneven p orbitals, which aren't counted, often outweigh it.", "The gradient at Pt is what is left of large parts that cancel.", "At V and C, a coarser mesh of k-points may change the gradient by up to a quarter, or by 0.04 × 10²¹ V/m² where it is small."]}, "run_times": {"this_property": ["r²SCAN single point with electric field gradients (8 atoms, 5,488 k-points): 48 s on 4 vCPUs (Intel Xeon).", "r²SCAN single point with electric field gradients on a coarser k-mesh as a check (8 atoms, 2,420 k-points): 45 s on 4 vCPUs (Intel Xeon).", "r²SCAN single point (8 atoms, 1,156 k-points): 14 s on 4 vCPUs (AMD EPYC).", "Together these used 7.1 vCPU-minutes."]}}